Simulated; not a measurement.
{"formula": "Cs2TiPo3", "space_group": "Cmcm", "property": "electric field gradients and quadrupole couplings", "method": {"name": "r²SCAN+rVV10", "program": "dft", "known_error": "In our tests on 74 crystals, 83 quadrupole couplings of various elements lay typically 10% from the measured ones, and within 25% four times in five, though small ones can be far off."}, "notes": ["The gradients are for atoms at rest. Vzz is the tensor's principal value of largest size. A coupling is the size of eQVzz/h, for the isotope's tabulated quadrupole moment Q (Stone, IAEA, INDC(NDS)-0833, 2021). A site's number counts its element's sites in the structure's order.", "Spin–orbit coupling is left out, which can move the gradients at and beside Po. In our tests it moved some heavy elements' by next to nothing, and Bi's in Bi₂Se₃ by over half.", "We haven't compared a gradient at Po1 and Po2 with measurement, so the known error doesn't cover it.", "The remaining notes are on the crystal's structure and ground state.", "Nearly all the compounds of Po from which the hull is built are copies of like elements' compounds, so a missing competing phase is likelier than usual.", "The ground state's two gaps alone don't show whether spin–orbit coupling has inverted the bands.", "Without spin–orbit coupling, the gap in r²SCAN+rVV10 of a compound of Pb, Bi or Po can be far wider than the real one, as it is in PbTe and Bi₂Te₃.", "With spin–orbit coupling a gap in r²SCAN+rVV10 is usually too narrow, unless the bands are inverted, so it needn't be nearer the real one than the gap without."], "caution": "Some of these results are doubtful; see the notes after them.", "structure": {"cell": {"a": 13.617, "b": 10.356, "c": 7.533}, "sites": [["Cs", "8g", 0.1486, 0.171, 0.25], ["Ti", "4c", 0, 0.582, 0.25], ["Po", "4c", 0, 0.8394, 0.25], ["Po", "8e", 0.3582, 0, 0]], "relaxed_in": "r²SCAN+rVV10", "starting_structure": "a guess, made by putting other elements into another crystal's structure, with its cell estimated from like compounds, by learned potentials and a fit to DFT's volumes"}, "values": {"sites": {"Cs": {"Vzz_1e21_V_per_m2": 6.15, "asymmetry": 0.51, "isotope": "133Cs", "quadrupole_coupling_size_MHz": 0.51, "highest_NQR_line_MHz": 0.106}, "Ti": {"Vzz_1e21_V_per_m2": -1.34, "asymmetry": 0.51, "Vzz_axis": "along a", "isotope": "49Ti", "quadrupole_coupling_size_MHz": 8.01, "highest_NQR_line_MHz": 1.67}, "Po1": {"Vzz_1e21_V_per_m2": 4.09, "asymmetry": 0.49}, "Po2": {"Vzz_1e21_V_per_m2": -27.3, "asymmetry": 0.91}}}, "ground_state": {"method": "r²SCAN+rVV10", "program": "dft", "energy_above_hull_meV_per_atom": 0, "magnetic_order": "none"}, "notes_on_the_results": {"notes": ["Where the asymmetry is near 1, Vzz's sign and axis say little."]}, "run_times": {"this_property": ["r²SCAN+rVV10 single point with electric field gradients (12 atoms, 105 k-points): 32 s on 16 vCPUs (Intel Xeon)."]}}